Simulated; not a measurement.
{"material": "AlN with Mg on 18.8% of the cation sites and compensating vacancies on 6.25% of the N sites, stress-free", "wanted": "its permittivity, stiffness and piezoelectric constants", "series": ["AlN with 3n Mg on cation sites and n anion vacancies, in a cell of 48 formula units, stress-free: the number n changes", "Wurtzites with 9 Mg on cation sites and 3 anion vacancies, in a cell of 48 formula units, stress-free: the host changes", "AlN with 9 X on cation sites and 3 anion vacancies, in a cell of 48 formula units, stress-free: the element X changes"], "method": "Plane-wave PAW DFT in our DFT code, at 0 K, in a neutral periodic cell of 48 formula units, Al39Mg9N45, with a smooth cutoff centred at 570 eV (510 in HSE06). Structures were searched with the learned potential PET-MAD, and relaxed on the forces of r²SCAN+rVV10. The cations are in one fixed quasi-random arrangement. Vacancies and guest anions are on the lowest sites that a search of the stress-free phase found. The cell's a and c are relaxed, and it keeps its hexagonal shape. Values in r²SCAN, PBEsol, LDA and HSE06 are each relaxed again in that functional, on its own lattice. Gaps are between the last filled and the first empty level on four k-points that include Γ, after a search for lower electronic states. Optical permittivities and Born charges are by perturbation theory, on k-points that our DFT code refines. The ions' harmonic response, the stiffness and the Berry phases are by finite differences on the k-point (¼, ¼, ¼), and in HSE06 on those four points.", "definitions": "Permittivities are relative and at fixed strain, stiffnesses are at fixed field, and piezoelectric constants are the proper ones. All are those of one domain, with no part from moving walls, hopping defects or a change of phase. Axis 3 is c, from a cation to the anion that it bonds along c, and the tensors are averaged about it. d33f = e33/C33 and e31f = e31 − e33·C13/C33 are a clamped film's, kt² = e33²/(e33² + ε₀·ε33·C33), and the sound speed is the longitudinal one at open circuit. The effective polar frequency is that at which one vibration with all the Born charges' strength would give the ions' part of the permittivity. The shifts are means along axis 3, for a field or a strain along it, and linearity is tested only there. Coordinations are Hoppe's effective ones.", "known_errors": ["Mean errors of r²SCAN+rVV10 against measurements at room temperature, with marks that were set beforehand: undoped wurtzites' stiffness, 5% on 15 values (mark 10%); undoped wurtzites' piezoelectric constants, 17% on 6 values (mark 20%); undoped wurtzites' static permittivity, 8% on 5 values (mark 15%); AlScN's stiffness, 5% on 14 values (mark 10%) and 8% on 6 changes with doping (mark 50%); AlScN's piezoelectric constants e, 10% on 11 values (mark 20%) and 22% on 2 changes with doping (mark 50%); AlScN's piezoelectric constants d, 13% on 7 values (mark 30%); d33 in wurtzite alloys other than AlScN, 57% on 4 values (mark 30%), which misses; their gain in d33, 37% on 6 changes with doping (mark 50%); AlN alloys' coupling, 36% on 7 values (mark 30%) and 65% on 2 changes with doping (mark 50%), which misses; AlN alloys' sound speed, 6% on 5 values (mark 7%) and 20% on 3 changes with doping (mark 50%); AlN alloys' static permittivity, 19% on 8 values (mark 20%); wurtzites' optical permittivity, 12% on 11 values (mark 10%) and 37% on 5 changes with doping (mark 50%), which misses.", "For AlN and its alloys alone, the sizes were off by these amounts: static permittivity −35 to +15% (9 values); constants e −13 to +24% (14 values); constants d −22 to +28% (9 values); coupling −4 to +94% (7 values); stiffness −16 to +14% (19 values); optical permittivity −6 to −3% (3 values).", "Most alloys' measured values are films' or resonators', and laboratories differ by up to about half, so that error may not all be the method's. Strained films, GaN's piezoelectric constants and hosts other than AlN, GaN and ZnO weren't checked against measurements.", "Against denser k-meshes, in three alloys, the semilocal permittivities, stiffnesses and e33 moved by 0.2% at most, and the shears' e by under 2%.", "In 8 polar cells VASP, along our DFT code's patterns of shifts, differed on average by 12.6% in the ions' part of ε33, 1.2% in e33 and 0.3% in C33.", "In 12 nitride alloys, the standard deviation between two or three quasi-random arrangements was 0 to 8% in e33, 1 to 12% in d33f and 0 to 5% in ε33."], "phases": {"wurtzite": {"static_permittivity_33": {"r²SCAN+rVV10": 10.01, "r²SCAN": 9.93, "PBEsol": 10.91, "LDA": 10.56, "HSE06": 9.68}, "static_permittivity_11": {"r²SCAN+rVV10": 8.02, "r²SCAN": 8.0, "PBEsol": 8.67, "LDA": 8.43, "HSE06": 7.84}, "optical_permittivity_33": {"r²SCAN+rVV10": 4.76, "r²SCAN": 4.69, "PBEsol": 5.37, "LDA": 5.21, "HSE06": 4.45}, "optical_permittivity_11": {"r²SCAN+rVV10": 4.45, "r²SCAN": 4.4, "PBEsol": 4.95, "LDA": 4.82, "HSE06": 4.22}, "e33_C_per_m2": {"r²SCAN+rVV10": 1.93, "r²SCAN": 1.85, "PBEsol": 1.98, "LDA": 2.04, "HSE06": 1.86}, "e31_C_per_m2": {"r²SCAN+rVV10": -0.57, "r²SCAN": -0.55, "PBEsol": -0.58, "LDA": -0.6, "HSE06": -0.55}, "e15_C_per_m2": {"r²SCAN+rVV10": -0.31, "r²SCAN": -0.3, "PBEsol": -0.34, "LDA": -0.35, "HSE06": -0.32}, "d33_pm_per_V": {"r²SCAN+rVV10": 11.2, "r²SCAN": 10.5, "PBEsol": 13.0, "LDA": 12.9, "HSE06": 10.8}, "d31_pm_per_V": {"r²SCAN+rVV10": -3.9, "r²SCAN": -3.7, "PBEsol": -4.6, "LDA": -4.6, "HSE06": -3.8}, "d15_pm_per_V": {"r²SCAN+rVV10": -3.3, "r²SCAN": -3.2, "PBEsol": -3.9, "LDA": -3.9, "HSE06": -3.3}, "d33f_pm_per_V": {"r²SCAN+rVV10": 7.93, "r²SCAN": 7.5, "PBEsol": 8.94, "LDA": 8.8, "HSE06": 7.59}, "e31f_C_per_m2": {"r²SCAN+rVV10": -1.37, "r²SCAN": -1.29, "PBEsol": -1.46, "LDA": -1.52, "HSE06": -1.33}, "thickness_coupling_kt2_percent": {"r²SCAN+rVV10": 14.7, "r²SCAN": 13.6, "PBEsol": 15.5, "LDA": 16.1, "HSE06": 14.2}, "C33_GPa": {"r²SCAN+rVV10": 243, "r²SCAN": 246, "PBEsol": 222, "LDA": 232, "HSE06": 246}, "C11_GPa": {"r²SCAN+rVV10": 311, "r²SCAN": 310, "PBEsol": 287, "LDA": 302, "HSE06": 310}, "C12_GPa": {"r²SCAN+rVV10": 123, "r²SCAN": 120, "PBEsol": 118, "LDA": 125, "HSE06": 122}, "C13_GPa": {"r²SCAN+rVV10": 102, "r²SCAN": 100, "PBEsol": 99, "LDA": 104, "HSE06": 102}, "C44_GPa": {"r²SCAN+rVV10": 95, "r²SCAN": 95, "PBEsol": 86, "LDA": 90, "HSE06": 95}, "sound_speed_along_c_km_per_s": {"r²SCAN+rVV10": 9.72, "r²SCAN": 9.75, "PBEsol": 9.38, "LDA": 9.5, "HSE06": 9.75}, "gap_eV": {"r²SCAN+rVV10": 1.32, "r²SCAN": 1.4, "PBEsol": 0.96, "LDA": 1.02, "HSE06": 2.15}, "lattice_constants_A": {"r²SCAN+rVV10": [3.176, 4.997], "r²SCAN": [3.18, 5.008], "PBEsol": [3.186, 5.007], "LDA": [3.16, 4.965], "HSE06": [3.178, 4.999]}, "what_explains_them_in_r²SCAN+rVV10": {"c_over_a": 1.573, "mean_u": 0.3933, "least_and_most_buckling_of_a_column_A": [0.05, 0.72], "volume_per_cation_site_A3": 21.83, "density_g_per_cm3": 3.013, "by_element": {"Al": {"coordination": 3.9, "bond_A": 1.886, "bader_charge_e": 2.49, "born_charge_11_33_e": [2.48, 2.58], "shift_against_N_pm_per_MV_per_cm": 0.23, "shift_against_N_pm_per_percent_of_strain": 0.96}, "Mg": {"coordination": 3.2, "bond_A": 2.011, "bader_charge_e": 1.67, "born_charge_11_33_e": [1.77, 2.06], "shift_against_N_pm_per_MV_per_cm": 0.42, "shift_against_N_pm_per_percent_of_strain": 2.37}, "N": {"coordination": 3.9, "bond_A": 1.901, "bader_charge_e": -2.49, "born_charge_11_33_e": [-2.5, -2.65]}}, "largest_shear_stress_that_the_held_shape_leaves_GPa": 0.6, "vacancies'_and_guest_anions'_sites": [{"what": "anion vacancy", "bonded_sites": ["Al", "Mg", "Mg", "Mg"], "nearest_dopant_A": 1.9, "nearest_vacancy_A": 5.5}, {"what": "anion vacancy", "bonded_sites": ["Al", "Al", "Mg", "Mg"], "nearest_dopant_A": 1.9, "nearest_vacancy_A": 5.5}, {"what": "anion vacancy", "bonded_sites": ["Al", "Al", "Mg", "Mg"], "nearest_dopant_A": 1.9, "nearest_vacancy_A": 5.5}], "effective_polar_frequency_11_33_per_cm": [634, 553], "ions'_part_of_the_permittivity_33": {"linear": 5.25, "between fields of ±1 MV/cm": 5.26}, "with_the_ions_clamped": {"e33_C_per_m2": -0.24, "C33_GPa": 383}, "ions'_part_of_e33_C_per_m2": {"linear": 2.16, "between strains of ±0.5%": 2.16}}}}, "changes": {"from": "AlN, stress-free", "the wurtzite phase's static permittivity along c": {"r²SCAN+rVV10": 0.86, "r²SCAN": 0.76, "PBEsol": 1.12, "LDA": 1.03, "HSE06": 0.53, "methods_agree_on_the_sign": "yes"}, "the wurtzite phase's e33, in C/m²": {"r²SCAN+rVV10": 0.42, "r²SCAN": 0.39, "PBEsol": 0.39, "LDA": 0.4, "HSE06": 0.33, "methods_agree_on_the_sign": "yes"}, "the wurtzite phase's d33 with its plane clamped, in pm/V": {"r²SCAN+rVV10": 4.01, "r²SCAN": 3.69, "PBEsol": 4.46, "LDA": 4.37, "HSE06": 3.57, "methods_agree_on_the_sign": "yes"}, "the wurtzite phase's thickness coupling kt², in %": {"r²SCAN+rVV10": 7.9, "r²SCAN": 7.2, "PBEsol": 7.9, "LDA": 8.2, "HSE06": 7.1, "methods_agree_on_the_sign": "yes"}, "the wurtzite phase's C33, in GPa": {"r²SCAN+rVV10": -141, "r²SCAN": -138, "PBEsol": -132, "LDA": -139, "HSE06": -135, "methods_agree_on_the_sign": "yes"}}, "r²SCAN+rVV10_structure_of_the_wurtzite_phase": {"cell_A": [[9.529, 0.0, 0.0], [0.0, 11.003, 0.0], [0.0, 0.0, 9.994]], "fractional_positions": {"Al": "0.0010 0.9961 0.9997; 0.1667 0.2482 0.0031; 0.9982 0.1633 0.2497; 0.1590 0.4134 0.2516; 0.9996 0.9989 0.5008; 0.1635 0.2518 0.4981; 0.9982 0.1620 0.7514; 0.1316 0.3971 0.7661; 0.9995 0.5048 0.0038; 0.1622 0.7500 0.0058; 0.0036 0.6705 0.2520; 0.1616 0.9154 0.2537; 0.9994 0.5024 0.5025; 0.1622 0.7541 0.5045; 0.0012 0.6709 0.7538; 0.1625 0.9179 0.7525; 0.5023 0.2537 0.0015; 0.3287 0.1654 0.2530; 0.4706 0.3891 0.2697; 0.5032 0.2437 0.5025; 0.3353 0.1626 0.7546; 0.3323 0.4952 0.0118; 0.5016 0.7120 0.0161; 0.5002 0.9220 0.2630; 0.5041 0.7453 0.5080; 0.5039 0.9262 0.6764; 0.8344 0.2511 0.9999; 0.6706 0.1643 0.2540; 0.6806 0.0027 0.4935; 0.8353 0.2492 0.5036; 0.6684 0.1654 0.7510; 0.8402 0.4138 0.7417; 0.6712 0.4992 0.9258; 0.8408 0.7521 0.0038; 0.8395 0.9173 0.2521; 0.6707 0.5007 0.5123; 0.8386 0.7496 0.5039; 0.6739 0.6802 0.7486; 0.8377 0.9172 0.7511", "Mg": "0.3157 0.0084 0.0081; 0.3221 0.0058 0.4884; 0.5034 0.4009 0.7480; 0.3301 0.6757 0.2543; 0.3276 0.5028 0.4617; 0.3325 0.6979 0.7550; 0.6890 0.0121 0.0110; 0.8550 0.4060 0.2632; 0.6705 0.6958 0.2631", "N": "0.0002 0.0024 0.1898; 0.1630 0.2487 0.1915; 0.9984 0.1655 0.4422; 0.1489 0.4115 0.4401; 0.9998 0.0028 0.6914; 0.1669 0.2485 0.6923; 0.0015 0.1663 0.9412; 0.1669 0.4166 0.9443; 0.0093 0.5072 0.1888; 0.1565 0.7572 0.1905; 0.9996 0.6644 0.4440; 0.1504 0.9122 0.4395; 0.0048 0.5020 0.6946; 0.1510 0.7583 0.6914; 0.9999 0.6642 0.9417; 0.1579 0.9094 0.9400; 0.3333 0.0007 0.2124; 0.5029 0.2434 0.1925; 0.3326 0.1864 0.4374; 0.5155 0.4118 0.4477; 0.3328 0.9982 0.7067; 0.4995 0.2332 0.6871; 0.3354 0.1811 0.9422; 0.5006 0.4225 0.9531; 0.3340 0.4870 0.2046; 0.5005 0.7686 0.1830; 0.3340 0.6794 0.4646; 0.5132 0.9144 0.4629; 0.5163 0.7612 0.6978; 0.3310 0.6587 0.9551; 0.6673 0.9989 0.2110; 0.8322 0.2401 0.1876; 0.6715 0.1679 0.4435; 0.8319 0.4175 0.4640; 0.6765 0.0037 0.6896; 0.8363 0.2491 0.6940; 0.6661 0.1805 0.9374; 0.8405 0.4164 0.9384; 0.8468 0.7560 0.1899; 0.6699 0.6625 0.4595; 0.8376 0.9138 0.4430; 0.6742 0.5067 0.7145; 0.8386 0.7526 0.6935; 0.6721 0.6673 0.9441; 0.8419 0.9111 0.9378"}}, "run_times": ["one phase's search with PET-MAD, and its r²SCAN+rVV10 relaxations in our DFT code, 2 runs (93 atoms): 1,118 to 1,615 s each on 8 vCPUs (Intel Xeon).", "r²SCAN+rVV10 relaxations and responses to fields and strains, for 1 phase, in our DFT code (93 atoms): 1,273 s on 16 vCPUs (Intel Xeon).", "the phases relaxed again in r²SCAN, in our DFT code, with steps from PET-MAD (93 atoms): 62 s on 8 vCPUs (AMD EPYC).", "r²SCAN relaxations and responses to fields and strains, for 1 phase, in our DFT code (93 atoms): 405 s on 16 vCPUs (AMD EPYC).", "the phases relaxed again in PBEsol, in our DFT code, with steps from PET-MAD (93 atoms): 118 s on 8 vCPUs (Intel Xeon).", "PBEsol relaxations and responses to fields and strains, for 1 phase, in our DFT code (93 atoms): 617 s on 16 vCPUs (AMD EPYC).", "the phases relaxed again in LDA, in our DFT code, with steps from PET-MAD (93 atoms): 38 s on 8 vCPUs (AMD EPYC).", "LDA relaxations and responses to fields and strains, for 1 phase, in our DFT code (93 atoms): 1,233 s on 16 vCPUs (Intel Xeon).", "HSE06 relaxations and responses to fields and strains, for 1 phase, in our DFT code (93 atoms): 5,867 s on 16 vCPUs (Intel Xeon)."]}